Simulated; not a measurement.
{"formula": "Lu2NiMnO6", "space_group": "P2_1/c", "property": "magnetic ground state among collinear orders", "method": {"name": "r²SCAN+U (U = 2.4 eV on Ni and 1.7 eV on Mn)", "program": "dft", "known_error": "On oxides and halides with a U in our tests, it told rightly whether a magnet has a net moment or is an antiferromagnet in 158 of 184, missed measured ordered moments by 0.3 μB on average, and gave an order to 10 of 11 that really have none. Its competing phases and elements may have used one too. Put on one zero, their energies agreed within 0.13 meV per atom in nine of ten, but about one magnetic run in fifty ended in another state."}, "notes": ["The moments are spins alone, and a site's is that within a sphere whose radius is about 0.4 of its atom's shortest bond.", "A label such as O1 counts that element's sites, in the structure's order.", "In our tests on oxides, the gap in r²SCAN with a U missed measured ones by 0.5 eV on average, and was about as often too wide as too narrow."], "caution": "Some of these results are doubtful; see the notes after them.", "structure": {"cell": {"a": 5.146, "b": 5.508, "c": 8.991, "beta": 124.28}, "sites": [["Lu", "4e", 0.2266, 0.075, 0.7485], ["Ni", "2a", 0, 0, 0], ["Mn", "2d", 0.5, 0, 0.5], ["O", "4e", 0.1429, 0.1843, 0.4443], ["O", "4e", 0.26, 0.7053, 0.4381], ["O", "4e", 0.3763, 0.0422, 0.2585]], "relaxed_in": "r²SCAN+U (U = 2.4 eV on Ni and 1.7 eV on Mn)", "starting_structure": "a calculated one from the Open Quantum Materials Database"}, "values": {"magnetic_order": "ferromagnetic", "kind_of_order_is_decided_in_this_method": true, "net_moment_μB_per_formula_unit": 5.0, "magnetisation_T": 0.55, "site_moments_μB": {"Ni": 1.65, "Mn": 2.7, "O1": 0.03, "O2": 0.03}, "list_of_orders": [{"order": "parallel spins", "energy_meV_per_magnetic_atom": 0}, {"order": "spins opposed in half of the Mn–Ni pairs at 3.71 Å, none at 3.77 Å and none of the Ni–Ni pairs at 5.15 Å", "energy_meV_per_magnetic_atom": 4.4}, {"order": "spins opposed in all of the Mn–Ni pairs at 3.71 Å, none at 3.77 Å and none of the Ni–Ni pairs at 5.15 Å", "energy_meV_per_magnetic_atom": 9.7}, {"order": "Mn opposed to Ni (spins opposed in all of the Mn–Ni pairs at 3.71 Å, all at 3.77 Å and none of the Ni–Ni pairs at 5.15 Å)", "energy_meV_per_magnetic_atom": 34}]}, "measured": ["Measured: saturation moment per atom 0.52 μB (2.5 K, magnetometry)."], "ground_state": {"method": "r²SCAN+U", "program": "dft", "energy_above_hull_meV_per_atom": 0}, "notes_on_the_results": {"notes": ["By their coarse meshes of k-points, the list's energies can be several meV off.", "The pairs that O bridges at over 140° are Mn–O–Ni at 3.71 Å (141°) and 3.77 Å (143 to 144°).", "This is the lowest state found from 19 collinear starts. The list's distances and energies, per Ni or Mn atom, are from rougher runs with fewer k-points, on the structure relaxed from parallel spins. With the two compared states relaxed and with the full k-points, the best other state of short period lies 8.7 meV per Ni or Mn atom higher. An order that turns over less often, as with two layers up and two down, lies closer to parallel spins, at +3.6 meV per Ni or Mn atom with the full k-points, but isn't counted as the best other state. The list leaves out further states, from +10.8 up."]}}